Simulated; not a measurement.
{"formula": "MnGeO3", "space_group": "Pmma", "property": "magnetic ground state among collinear orders", "method": {"name": "r²SCAN+U (U = 1.7 eV on Mn)", "program": "dft", "known_error": "On oxides and halides with a U in our tests, it told rightly whether a magnet has a net moment or is an antiferromagnet in 158 of 184, missed measured ordered moments by 0.3 μB on average, and gave an order to 10 of 11 that really have none. Its competing phases and elements may have used any of our builds. Put on one zero, their energies agreed within 0.13 meV per atom in nine of ten, but about one magnetic run in fifty ended in another state."}, "notes": ["The moments are spins alone, and a site's is that within a sphere whose radius is about 0.4 of its atom's shortest bond.", "In our tests on oxides of divalent Mn or Ni, the gap in r²SCAN with a U was mostly too narrow, by up to 1.8 eV."], "caution": "Some of these results are doubtful; see the notes after them.", "values": {"magnetic_order": "antiferromagnetic", "kind_of_order_is_decided_in_this_method": true, "net_moment_μB_per_formula_unit": 0.0, "site_moments_μB": {"Mn": [4.07, -4.07]}, "list_of_orders": [{"order": "the ground state's order (spins opposed in all of the Mn–Mn pairs at 2.88 Å, all at 3.59 Å and none at 5.02 Å)", "energy_meV_per_magnetic_atom": -140}, {"order": "spins opposed in all of the Mn–Mn pairs at 2.88 Å, all at 3.59 Å and all at 5.02 Å", "energy_meV_per_magnetic_atom": -139}, {"order": "spins opposed in all of the Mn–Mn pairs at 2.88 Å, half at 3.59 Å and none at 5.02 Å", "energy_meV_per_magnetic_atom": -139}, {"order": "spins opposed in all of the Mn–Mn pairs at 2.88 Å, half at 3.59 Å and all at 5.02 Å", "energy_meV_per_magnetic_atom": -139}, {"order": "parallel spins", "energy_meV_per_magnetic_atom": 0}]}, "structure": {"cell": {"a": 7.106, "b": 2.885, "c": 5.019}, "sites": [["Mn", "2e", 0.25, 0, 0.4506], ["Ge", "2b", 0, 0.5, 0], ["O", "2f", 0.25, 0.5, 0.1511], ["O", "4i", 0.0526, 0, 0.7635]], "relaxed_in": "r²SCAN+U (U = 1.7 eV on Mn)", "starting_structure": "a calculated one from the Materials Cloud three-dimensional crystals database, as copied in the data set Massive Atomic Diversity"}, "ground_state": {"method": "r²SCAN+U", "program": "dft", "energy_above_hull_meV_per_atom": 67}, "notes_on_the_results": {"notes": ["By their coarse meshes of k-points, the list's energies can be several meV off.", "The crystal's relaxation began in space group Cmcm with 10 atoms in the primitive cell, and didn't keep that symmetry.", "The crystal lies 67 meV per atom above another structure of this formula, one from the Materials Project in space group C2/c.", "Spins are opposed in all of the Mn–Mn pairs at 2.88 Å and in all at 3.59 Å. The spins form alternating (210) layers, 2.2 Å apart.", "This is the lowest state found from 34 collinear starts. The list's distances and energies, per Mn, are from rougher runs with fewer k-points, on one structure close to the final one. With the two compared states relaxed and with the full k-points, this state lies 133 meV per Mn below parallel spins. The list leaves out further states.", "Parallel spins end 64 meV per Mn lower from a later start than from their first one, which may come from another structure, other moments or another filling of the orbitals."]}}